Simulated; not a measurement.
{"formula": "LiCu3TiS4", "space_group": "P-43m", "property": "the band gap in LAK, TASK, mTASK or HLE17, semilocal stand-ins for a hybrid", "method": {"name": "a meta-GGA made for gaps, starting from the crystal as relaxed in r²SCAN", "program": "VASP 6.6.1", "settings": {"functional": "mTASK"}, "run_in": "mTASK", "in_general": "Each meta-GGA is self-consistent on the ground state's structure and magnetic order, without spin–orbit coupling. Against measured gaps, our mean signed errors for s–p semiconductors and for insulators over 4.5 eV were: TASK +0.1 and −0.5 eV, mTASK +0.4 and +0.5, LAK −0.2 and −2.4, HLE17 −0.3 and −1.7, and r²SCAN −0.6 and −2.5. All were low for oxides with empty d shells, and TASK averaged −0.7 in oxides and fluorides. VASP gives the levels, and our own scripts find the band edges. Any check in GPAW calls Libxc through a wrapper of our own for LAK and HLE17, and makes some of its PAW files afresh."}, "values": {"band_gap_in_mTASK_in_eV": 2.09, "excess_of_the_least_direct_gap_over_the_band_gap_in_mTASK_in_eV": 0.27}, "structure": {"cell": {"a": 5.475}, "sites": [["Li", "1a", 0, 0, 0], ["Cu", "3c", 0, 0.5, 0.5], ["Ti", "1b", 0.5, 0.5, 0.5], ["S", "4e", 0.2603, 0.2603, 0.2603]], "relaxed_in": "r²SCAN", "starting_structure": "a calculated one, made by putting other elements into a structure from the Materials Project or the Crystallography Open Database and relaxing it with the learned potential PET-OMat"}, "notes_on_the_results": {"notes": ["Band gap in mTASK, by VASP, on the structure that r²SCAN gave: 2.09 eV, indirect, from R to X. The least direct gap is 2.36 eV, at a point near k = (0.5, 0.5, 0.33). Here k is in the reciprocal axes of the conventional cell.", "Band gap in r²SCAN itself, by our DFT code in the ground state: 1.72 eV, indirect, from R to X."]}, "run_times": {"this_calculation": ["VASP, mTASK ground state and band-edge search (9 atoms, 54 k-points): 5.6 min on 16 vCPUs (AMD EPYC)."]}}